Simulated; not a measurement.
{"formula": "Ag2In2TeSe3", "space_group": "C2", "property": "infrared spectrum", "method": {"name": "r²SCAN+rVV10, from the harmonic vibrations at Γ and the Born charges, with the response to a field in r²SCAN", "program": "dft", "known_error": "In our tests of r²SCAN on 200 measured infrared and Raman lines of 41 crystals, half of the frequencies were within 1.6% and nine in ten within 7%, soft ones worst, but no intensity was compared with a measurement."}, "notes": ["By symmetry, the optical modes are 10A + 11B, seen in both Raman and infrared spectra.", "The lines are at their harmonic, transverse frequencies. Stability away from Γ wasn't calculated. Only some are described one by one, mostly the strongest. Intensities are areas, averaged over directions and for a mole of the formula as it's written. A relative one has the largest as 100. Brackets give the direction of the field that is absorbed. Only the main shares of the kinetic energy are given. A line with no motion named may still stretch bonds.", "The remaining notes are on the crystal's structure and ground state.", "The ground state's two gaps alone don't show whether spin–orbit coupling has inverted the bands.", "r²SCAN+rVV10 puts Cu's and Ag's filled d levels too high, so such a compound's gap is typically 0.6 to 1.1 eV too narrow, and can close."], "caution": "Some of these results are doubtful; see the notes after them.", "values": {"infrared_active_lines": 21, "strongest_line_cm-1": null}, "structure": {"cell": {"a": 13.484, "b": 6.166, "c": 6.246, "beta": 116.81}, "sites": [["Ag", "4c", 0.1333, 0, 0.8681], ["In", "4c", 0.1271, 0.5199, 0.3845], ["Te", "2a", 0, 0.2527, 0], ["Se", "2b", 0, 0.7606, 0.5], ["Se", "4c", 0.2506, 0.2661, 0.741]], "relaxed_in": "r²SCAN+rVV10", "starting_structure": "a calculated one from the Open Quantum Materials Database"}, "ground_state": {"method": "r²SCAN+rVV10", "program": "dft", "energy_above_hull_meV_per_atom": 8, "magnetic_order": "none"}, "notes_on_the_results": {"notes": ["The response to a field didn't converge with the k-points. The DFT code puts the error of ε∞ at 2.5. So the spectrum's numbers are only as calculated, and none but the number of lines counts as a value.", "Of the other modes, the infrared spectrum allows those at 22, 42, 51, 57, 59, 105, 113, 126, 131, 152 and 165 cm⁻¹.", "The second strongest line, at 208 cm⁻¹, is 92% as strong as the strongest, so a small error could make them change places.", "The Born charges, as means over directions and each element's atoms, are 1.25 for Ag, 2.85 for In, −1.67 for Te and −2.18 for Se.", "The highest longitudinal wave lies at 224 cm⁻¹.", "Spin–orbit coupling may invert the bands, and these values, which leave it out, could then be far off."]}, "run_times": {"this_property": ["r²SCAN+rVV10 finite-difference Γ-point phonons with their ground state (8 atoms, 180 k-points): 6.0 min on 16 vCPUs (AMD EPYC).", "r²SCAN DFPT permittivity and Born charges with their ground state (8 atoms, 180 k-points, 1,280-point k-mesh for the field's response in a reduced basis): 7.2 min on 16 vCPUs (AMD EPYC).", "r²SCAN DFPT permittivity and Born charges with their ground state (8 atoms, 720 k-points, 3,456-point k-mesh for the field's response in a reduced basis): 95 min on 32 vCPUs (Intel Xeon).", "Together these used 54 vCPU-hours."]}}